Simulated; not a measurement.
{"formula": "RbSiSe3", "space_group": "P-1", "property": "band gap", "method": {"name": "HSE06, without phonons or spin–orbit coupling, but for the values that name the coupling", "program": "dft", "known_error": "In our tests on 150 semiconductors to which it gave 1 to 4 eV, HSE06 missed the measured gap by 0.3 eV on average, and was up to about 1 eV too narrow in ionic ones."}, "notes": ["HSE06's band edges were sought on its k-mesh, at points where the ground state's bands lie at or near their edges, and where its own levels pointed to a narrower gap. So a place that symmetry doesn't fix is usually taken from those bands, and is only rough.", "Coordinates of k are in the reciprocal axes of the conventional cell."], "values": {"band_gap_eV": 2.36, "gap_type": "indirect", "valence_top_at": "zone-boundary point k = (0.5, 0, −0.5)", "conduction_bottom_at": "near k = (0, 0.14, 0.06)", "least_direct_gap_eV": 2.55, "least_direct_gap_at": "near k = (0.06, −0.16, 0.03)", "band_gap_with_spin_orbit_eV": 2.35}, "structure": {"cell": {"a": 6.773, "b": 7.249, "c": 7.265, "alpha": 103.9, "beta": 100.78, "gamma": 114.94}, "sites": [["Rb", "2i", 0.2241, 0.3391, 0.1812], ["Si", "2i", 0.1468, 0.8871, 0.4395], ["Se", "2i", 0.1928, 0.6613, 0.6013], ["Se", "2i", 0.2427, 0.2155, 0.678], ["Se", "2i", 0.3013, 0.8962, 0.1989]], "relaxed_in": "r²SCAN+rVV10", "starting_structure": "a calculated one from the Alexandria database"}, "ground_state": {"method": "r²SCAN+rVV10", "program": "dft", "energy_above_hull_meV_per_atom": 35, "band_gap_eV": 1.81, "magnetic_order": "none"}, "notes_on_the_results": {"notes": ["The gap with spin–orbit coupling is HSE06's, less the 0.01 eV that the coupling takes from the gap in r²SCAN on this structure."]}, "run_times": {"this_property": ["HSE06 single point with band energies (10 atoms, 36 k-points, bands at 10 k-points): 27 s on 16 vCPUs (Intel Xeon).", "r²SCAN single point (10 atoms, 36 k-points): 15 s on 4 vCPUs (Intel Xeon).", "r²SCAN single point (10 atoms, 150 k-points): 18 s on 16 vCPUs (Intel Xeon).", "r²SCAN single point with band energies, 2 runs (10 atoms, 36 k-points): 4 s (bands at 74 k-points) and 5 s (bands at 125 k-points) on 16 vCPUs (AMD EPYC).", "r²SCAN single point with band energies, 2 runs (10 atoms, 36 k-points, bands at 15 k-points): 16 to 17 s each on 4 vCPUs (Intel Xeon).", "r²SCAN+SOC single point with band energies (10 atoms, 36 k-points, with a search for the band edges over many further k-points): 21 s on 16 vCPUs (Intel Xeon).", "Together these used 23 vCPU-minutes.", "Of these, the runs added for a study of the band edges with spin–orbit coupling (methods run: r²SCAN, r²SCAN+SOC) used 16 vCPU-minutes.", "A calculation may also rest on runs that weren't added for it."]}}